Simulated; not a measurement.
{"formula": "MoRh4Zn3", "space_group": "P4/mmm", "property": "relaxed structure and formation energy", "method": {"name": "r²SCAN", "program": "dft", "known_error": "On alloys and other crystals with few anions or none in our tests, it missed measured formation enthalpies by 0.05 eV per atom and volumes by 1.5% on average. Its competing phases and elements may have used any of our builds. Put on one zero, their energies agreed within 0.13 meV per atom in nine of ten, but about one magnetic run in fifty ended in another state."}, "notes": ["A learned potential took the relaxation's first steps, and DFT finished it. No distortion of lower symmetry was looked for, except any that an order of spins or orbitals brings, so the crystal may be unstable against one.", "The hull is built from a list of measured and predicted phases of these elements, in the same method. Most of those were relaxed by a learned potential and then loosely by DFT, which in a few left the potential's cell as it was.", "In our tests the cohesive energies of 22 transition metals missed by 0.4 eV per atom on average, and a compound carries its elements' errors in proportion.", "The states at the Fermi level are averaged over about 0.1 eV.", "A label such as Zn1 counts that element's sites, in the structure's order.", "The formation energy is relative to bcc Mo, fcc Rh and hcp Zn.", "Our list of phases has no other structure of this formula, so none was compared."], "structure": {"cell": {"a": 4.206, "c": 6.19}, "sites": [["Mo", "1a", 0, 0, 0], ["Rh", "4i", 0, 0.5, 0.2507], ["Zn", "1b", 0, 0, 0.5], ["Zn", "1c", 0.5, 0.5, 0], ["Zn", "1d", 0.5, 0.5, 0.5]], "relaxed_in": "r²SCAN", "before_relaxation": {"source": "a calculated one from the Alexandria database", "space_group": "P4/mmm", "cell": {"a": 4.213, "c": 6.372}, "sites": [["Mo", "1a", 0, 0, 0], ["Rh", "4i", 0, 0.5, 0.2505], ["Zn", "1b", 0, 0, 0.5], ["Zn", "1c", 0.5, 0.5, 0], ["Zn", "1d", 0.5, 0.5, 0.5]]}}, "values": {"formation_energy_eV_per_atom": -0.39, "energy_above_hull_meV_per_atom": 16, "cohesive_energy_eV_per_atom": 4.37, "band_gap_eV": 0.0, "states_at_fermi_level_per_eV_per_atom": 0.35, "unenhanced_sommerfeld_coefficient_mJ_per_K2_per_mol_of_atoms": 0.83, "density_g_per_cm3": 10.67, "volume_Å3_per_atom": 13.69, "magnetic_order": "none", "dimensions_of_bonding": 3, "is_polar": false, "nearest_neighbours_Å": {"Mo–Rh": 2.61, "Rh–Zn": 2.61}, "neighbours": {"Mo": "8 Rh at 2.61 Å and 4 Zn at 2.97 Å", "Rh": "6 Zn at 2.61 Å, 2 Mo at 2.61 Å and 6 Rh (4 at 2.97, 1 at 3.09 and 1 at 3.10 Å)", "Zn1": "8 Rh at 2.61 Å and 4 Zn at 2.97 Å", "Zn2": "8 Rh at 2.61 Å and 4 Mo at 2.97 Å", "Zn3": "8 Rh at 2.61 Å and 4 Zn at 2.97 Å"}, "lowest_mixture_of_other_formulas": [{"formula": "MoRh6Zn5", "space_group": "Cmmm", "share_of_atoms": 0.75, "formation_energy_eV_per_atom": -0.428, "structure_is_by_analogy": true}, {"formula": "MoRh2Zn", "space_group": "P4/mmm", "share_of_atoms": 0.25, "formation_energy_eV_per_atom": -0.341, "structure_is_from": "Alexandria"}], "energy_above_that_mixture_meV_per_atom": 16}, "notes_on_the_results": {"notes": ["No lower state came from starting with parallel or opposed spins."]}, "run_times": {"relaxation_and_ground_state": ["The learned potential PET-MAD, first guess at the structure, which DFT may not use (8 atoms): 11 s on 4 vCPUs (AMD EPYC).", "r²SCAN single point, 11 runs: from 7 s (8 atoms, 294 k-points, light settings) to 23 s (16 atoms, 144 k-points, spin-polarised, light settings) on 4 vCPUs (AMD EPYC), summing to 2.4 min.", "r²SCAN single point, 2 runs (16 atoms, spin-polarised, light settings): 10 s (150 k-points) and 11 s (144 k-points) on 16 vCPUs (AMD EPYC).", "r²SCAN relaxation (8 atoms, 360 k-points, 5 steps): 17 s on 4 vCPUs (AMD EPYC).", "r²SCAN single point with band energies (8 atoms, 392 k-points, bands at 193 k-points): 16 s on 4 vCPUs (AMD EPYC).", "Together these used 18 vCPU-minutes."]}}